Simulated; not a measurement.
{"series": "On fluorinated α-Al₂O₃(0001), with 15.3 F per nm², one Al atom takes one Br after another", "what_changes": "their number", "about": "These values are gathered from the members' own records, and the series may have further members that aren't given here. A pair of members is compared in the methods that have both. The methods disagree on it if two put it in opposite orders, each by more than any stated margin, and it's otherwise too close to tell if one is within that margin. Signs are counted likewise. A percentage is null where the mean size is within the margin. Agreement between methods doesn't show that they're right.", "quantities": [{"quantity": "the energy to take up the last ligand from its acid, in eV", "methods_and_checks": ["A model of a step in thermal atomic layer etching. Materials and reagents are varied systematically, so this pair needn't be a known or workable etch. Each value is the energy of its equation's right side less the left, so a large positive one is a very unfavourable step. What isn't in square brackets is a gas. Each gas is the one written molecule, though some would condense or form dimers, as those of Al and Ga do strongly. Plane-wave PAW DFT, with no zero-point terms. Learned potentials proposed the structures, r²SCAN+rVV10 converged them, and any other method is a single point on those. RPBE has no dispersion term, so can put a state that dispersion binds, as it does a large adsorbed molecule, far too high. This sort missed our check against the temperatures at which chlorosilanes and TiCl₄ begin to etch fluoride powders, which tests only an order. Over 17 cases, the energy of an atom's whole removal from one flat face in r²SCAN+rVV10 put 28 of 38 like pairs (74%) in the measured order, where the mark was 75% and chance gives 50%. Those cases rest on seven slabs, and no other ligand or sort of surface was tested. With two or more ligands on the atom, one search alone can miss a far lower form. "], "members": [{"member": "1", "note": "[surface] + HBr → [Al with 1 Br] + HF. Its own record lists a doubt.", "r²SCAN+rVV10": 1.44, "HSE06-D3(BJ)": 1.17, "rev-vdW-DF2": 1.4, "RPBE": 1.62, "ωB97M-V": 1.33}, {"member": "2", "note": "[Al with 1 Br] + HBr → [Al with 2 Br] + HF. With 2 Br, 1 of the surface's own O has changed site. That state's energy includes this, on which the methods can differ much. With 2 Br, the Al atom has moved 2.7 Å from its site, and is already partly removed. By a learned potential, the surface with 2 Br on its Al atom and 2 F fewer is metastable by about 0.3 eV. Its own record lists a doubt.", "r²SCAN+rVV10": 1.66, "HSE06-D3(BJ)": 1.55, "rev-vdW-DF2": 1.35, "RPBE": 0.78, "ωB97M-V": 1.59}, {"member": "3", "note": "[Al with 2 Br] + HBr → [Al with 3 Br] + HF. With 2 Br, 1 of the surface's own O has changed site. That state's energy includes this, on which the methods can differ much. With 2 Br, the Al atom has moved 2.7 Å from its site, and is already partly removed. With 3 Br, 1 of the surface's own O has changed site. That state's energy includes this, on which the methods can differ much. With 3 Br, the Al atom has moved 3.6 Å from its site, and is already partly removed. By a learned potential, the surface with 2 Br on its Al atom and 2 F fewer is metastable by about 0.3 eV. Its own record lists a doubt.", "r²SCAN+rVV10": 1.22, "HSE06-D3(BJ)": 0.94, "rev-vdW-DF2": 1.08, "RPBE": 0.86, "ωB97M-V": 1.17}], "agreement": {"margin": 0.03, "all methods but RPBE": {"on_each_member's_sign": {"agree": 3, "disagree": 0}, "on_each_pair's_order": {"agree": 2, "disagree": 1}}, "all methods": {"on_each_member's_sign": {"agree": 3, "disagree": 0}, "on_each_pair's_order": {"agree": 1, "disagree": 2}}, "HSE06-D3(BJ) against r²SCAN+rVV10": {"on_each_member's_sign": {"agree": 3, "disagree": 0}, "on_each_pair's_order": {"agree": 3, "disagree": 0}, "mean_difference": -0.22, "mean_absolute_difference_as_percent_of_the_mean_size": 15.3, "mean_absolute_difference_in_changes_between_members_as_percent_of_their_mean_size": 38.6}, "rev-vdW-DF2 against r²SCAN+rVV10": {"on_each_member's_sign": {"agree": 3, "disagree": 0}, "on_each_pair's_order": {"agree": 2, "disagree": 1}, "mean_difference": -0.163, "mean_absolute_difference_as_percent_of_the_mean_size": 11.3, "mean_absolute_difference_in_changes_between_members_as_percent_of_their_mean_size": 61.4}, "ωB97M-V against r²SCAN+rVV10": {"on_each_member's_sign": {"agree": 3, "disagree": 0}, "on_each_pair's_order": {"agree": 3, "disagree": 0}, "mean_difference": -0.0767, "mean_absolute_difference_as_percent_of_the_mean_size": 5.3, "mean_absolute_difference_in_changes_between_members_as_percent_of_their_mean_size": 13.6}, "RPBE against r²SCAN+rVV10": {"on_each_member's_sign": {"agree": 3, "disagree": 0}, "on_each_pair's_order": {"agree": 1, "disagree": 2}, "mean_difference": -0.353, "mean_absolute_difference_as_percent_of_the_mean_size": 32.9, "mean_absolute_difference_in_changes_between_members_as_percent_of_their_mean_size": 240.9}}}, {"quantity": "the energy for the atom to leave with its ligands, in eV", "methods_and_checks": ["A model of a step in thermal atomic layer etching. Materials and reagents are varied systematically, so this pair needn't be a known or workable etch. Each value is the energy of its equation's right side less the left, so a large positive one is a very unfavourable step. What isn't in square brackets is a gas. Each gas is the one written molecule, though some would condense or form dimers, as those of Al and Ga do strongly. Plane-wave PAW DFT, with no zero-point terms. Learned potentials proposed the structures, r²SCAN+rVV10 converged them, and any other method is a single point on those. RPBE has no dispersion term, so can put a state that dispersion binds, as it does a large adsorbed molecule, far too high. This sort missed our check against the temperatures at which chlorosilanes and TiCl₄ begin to etch fluoride powders, which tests only an order. Over 17 cases, the energy of an atom's whole removal from one flat face in r²SCAN+rVV10 put 28 of 38 like pairs (74%) in the measured order, where the mark was 75% and chance gives 50%. Those cases rest on seven slabs, and no other ligand or sort of surface was tested. With two or more ligands on the atom, one search alone can miss a far lower form. "], "members": [{"member": "1", "note": "[Al with 1 Br] → [vacancy] + AlF₂Br. Its own record lists a doubt.", "r²SCAN+rVV10": 3.63, "HSE06-D3(BJ)": 3.57, "rev-vdW-DF2": 2.85, "RPBE": 1.02, "ωB97M-V": 3.55}, {"member": "2", "note": "[Al with 2 Br] → [vacancy] + AlFBr₂. With 2 Br, 1 of the surface's own O has changed site. That state's energy includes this, on which the methods can differ much. With 2 Br, the Al atom has moved 2.7 Å from its site, and is already partly removed. By a learned potential, the surface with 2 Br on its Al atom and 2 F fewer is metastable by about 0.3 eV. Its own record lists a doubt.", "r²SCAN+rVV10": 2.19, "HSE06-D3(BJ)": 2.16, "rev-vdW-DF2": 1.74, "RPBE": 0.43, "ωB97M-V": 2.18}, {"member": "3", "note": "[Al with 3 Br] → [vacancy] + AlBr₃. With 3 Br, 1 of the surface's own O has changed site. That state's energy includes this, on which the methods can differ much. With 3 Br, the Al atom has moved 3.6 Å from its site, and is already partly removed. Its own record lists a doubt.", "r²SCAN+rVV10": 1.2, "HSE06-D3(BJ)": 1.33, "rev-vdW-DF2": 0.9, "RPBE": -0.23, "ωB97M-V": 1.24}], "agreement": {"margin": 0.03, "all methods but RPBE": {"on_each_member's_sign": {"agree": 3, "disagree": 0}, "on_each_pair's_order": {"agree": 3, "disagree": 0}}, "all methods": {"on_each_member's_sign": {"agree": 2, "disagree": 1}, "on_each_pair's_order": {"agree": 3, "disagree": 0}}, "HSE06-D3(BJ) against r²SCAN+rVV10": {"on_each_member's_sign": {"agree": 3, "disagree": 0}, "on_each_pair's_order": {"agree": 3, "disagree": 0}, "mean_difference": 0.0133, "mean_absolute_difference_as_percent_of_the_mean_size": 3.1, "mean_absolute_difference_in_changes_between_members_as_percent_of_their_mean_size": 7.8}, "rev-vdW-DF2 against r²SCAN+rVV10": {"on_each_member's_sign": {"agree": 3, "disagree": 0}, "on_each_pair's_order": {"agree": 3, "disagree": 0}, "mean_difference": -0.51, "mean_absolute_difference_as_percent_of_the_mean_size": 21.8, "mean_absolute_difference_in_changes_between_members_as_percent_of_their_mean_size": 19.8}, "ωB97M-V against r²SCAN+rVV10": {"on_each_member's_sign": {"agree": 3, "disagree": 0}, "on_each_pair's_order": {"agree": 3, "disagree": 0}, "mean_difference": -0.0167, "mean_absolute_difference_as_percent_of_the_mean_size": 1.9, "mean_absolute_difference_in_changes_between_members_as_percent_of_their_mean_size": 4.9}, "RPBE against r²SCAN+rVV10": {"on_each_member's_sign": {"agree": 2, "disagree": 1}, "on_each_pair's_order": {"agree": 3, "disagree": 0}, "mean_difference": -1.93, "mean_absolute_difference_as_percent_of_the_mean_size": 82.6, "mean_absolute_difference_in_changes_between_members_as_percent_of_their_mean_size": 48.6}}}, {"quantity": "the energy of the whole removal from this site, in eV", "methods_and_checks": ["A model of a step in thermal atomic layer etching. Materials and reagents are varied systematically, so this pair needn't be a known or workable etch. Each value is the energy of its equation's right side less the left, so a large positive one is a very unfavourable step. What isn't in square brackets is a gas. Each gas is the one written molecule, though some would condense or form dimers, as those of Al and Ga do strongly. Plane-wave PAW DFT, with no zero-point terms. Learned potentials proposed the structures, r²SCAN+rVV10 converged them, and any other method is a single point on those. RPBE has no dispersion term, so can put a state that dispersion binds, as it does a large adsorbed molecule, far too high. This sort missed our check against the temperatures at which chlorosilanes and TiCl₄ begin to etch fluoride powders, which tests only an order. Over 17 cases, the energy of an atom's whole removal from one flat face in r²SCAN+rVV10 put 28 of 38 like pairs (74%) in the measured order, where the mark was 75% and chance gives 50%. Those cases rest on seven slabs, and no other ligand or sort of surface was tested. With two or more ligands on the atom, one search alone can miss a far lower form. "], "members": [{"member": "1", "note": "[surface] + HBr → [vacancy] + AlF₂Br + HF. Its own record lists a doubt.", "r²SCAN+rVV10": 5.07, "HSE06-D3(BJ)": 4.74, "rev-vdW-DF2": 4.25, "RPBE": 2.64, "ωB97M-V": 4.88}, {"member": "2", "note": "[surface] + 2 HBr → [vacancy] + AlFBr₂ + 2 HF. Its own record lists a doubt.", "r²SCAN+rVV10": 5.3, "HSE06-D3(BJ)": 4.87, "rev-vdW-DF2": 4.5, "RPBE": 2.84, "ωB97M-V": 5.1}, {"member": "3", "note": "[surface] + 3 HBr → [vacancy] + AlBr₃ + 3 HF. Its own record lists a doubt.", "r²SCAN+rVV10": 5.52, "HSE06-D3(BJ)": 4.99, "rev-vdW-DF2": 4.74, "RPBE": 3.04, "ωB97M-V": 5.32}], "agreement": {"margin": 0.03, "all methods but RPBE": {"on_each_member's_sign": {"agree": 3, "disagree": 0}, "on_each_pair's_order": {"agree": 3, "disagree": 0}}, "all methods": {"on_each_member's_sign": {"agree": 3, "disagree": 0}, "on_each_pair's_order": {"agree": 3, "disagree": 0}}, "HSE06-D3(BJ) against r²SCAN+rVV10": {"on_each_member's_sign": {"agree": 3, "disagree": 0}, "on_each_pair's_order": {"agree": 3, "disagree": 0}, "mean_difference": -0.43, "mean_absolute_difference_as_percent_of_the_mean_size": 8.1, "mean_absolute_difference_in_changes_between_members_as_percent_of_their_mean_size": 44.4}, "rev-vdW-DF2 against r²SCAN+rVV10": {"on_each_member's_sign": {"agree": 3, "disagree": 0}, "on_each_pair's_order": {"agree": 3, "disagree": 0}, "mean_difference": -0.8, "mean_absolute_difference_as_percent_of_the_mean_size": 15.1, "mean_absolute_difference_in_changes_between_members_as_percent_of_their_mean_size": 8.9}, "ωB97M-V against r²SCAN+rVV10": {"on_each_member's_sign": {"agree": 3, "disagree": 0}, "on_each_pair's_order": {"agree": 3, "disagree": 0}, "mean_difference": -0.197, "mean_absolute_difference_as_percent_of_the_mean_size": 3.7, "mean_absolute_difference_in_changes_between_members_as_percent_of_their_mean_size": 2.2}, "RPBE against r²SCAN+rVV10": {"on_each_member's_sign": {"agree": 3, "disagree": 0}, "on_each_pair's_order": {"agree": 3, "disagree": 0}, "mean_difference": -2.46, "mean_absolute_difference_as_percent_of_the_mean_size": 46.4, "mean_absolute_difference_in_changes_between_members_as_percent_of_their_mean_size": 11.1}}}, {"quantity": "the energy to take up the last ligand from another reagent, in eV", "methods_and_checks": ["A model of a step in thermal atomic layer etching. Materials and reagents are varied systematically, so this pair needn't be a known or workable etch. Each value is the energy of its equation's right side less the left, so a large positive one is a very unfavourable step. What isn't in square brackets is a gas. Each gas is the one written molecule, though some would condense or form dimers, as those of Al and Ga do strongly. Plane-wave PAW DFT, with no zero-point terms. Learned potentials proposed the structures, r²SCAN+rVV10 converged them, and any other method is a single point on those. RPBE has no dispersion term, so can put a state that dispersion binds, as it does a large adsorbed molecule, far too high. This sort missed our check against the temperatures at which chlorosilanes and TiCl₄ begin to etch fluoride powders, which tests only an order. Over 17 cases, the energy of an atom's whole removal from one flat face in r²SCAN+rVV10 put 28 of 38 like pairs (74%) in the measured order, where the mark was 75% and chance gives 50%. Those cases rest on seven slabs, and no other ligand or sort of surface was tested. With two or more ligands on the atom, one search alone can miss a far lower form. "], "members": [{"member": "1", "note": "[surface] + SiBr₄ → [Al with 1 Br] + SiFBr₃. Its own record lists a doubt.", "r²SCAN+rVV10": 0.89, "HSE06-D3(BJ)": 0.76, "rev-vdW-DF2": 0.92, "RPBE": 1.16, "ωB97M-V": 0.8}, {"member": "2", "note": "[Al with 1 Br] + SiBr₄ → [Al with 2 Br] + SiFBr₃. With 2 Br, 1 of the surface's own O has changed site. That state's energy includes this, on which the methods can differ much. With 2 Br, the Al atom has moved 2.7 Å from its site, and is already partly removed. By a learned potential, the surface with 2 Br on its Al atom and 2 F fewer is metastable by about 0.3 eV. Its own record lists a doubt.", "r²SCAN+rVV10": 1.11, "HSE06-D3(BJ)": 1.14, "rev-vdW-DF2": 0.87, "RPBE": 0.33, "ωB97M-V": 1.05}, {"member": "3", "note": "[Al with 2 Br] + SiBr₄ → [Al with 3 Br] + SiFBr₃. With 2 Br, 1 of the surface's own O has changed site. That state's energy includes this, on which the methods can differ much. With 2 Br, the Al atom has moved 2.7 Å from its site, and is already partly removed. With 3 Br, 1 of the surface's own O has changed site. That state's energy includes this, on which the methods can differ much. With 3 Br, the Al atom has moved 3.6 Å from its site, and is already partly removed. By a learned potential, the surface with 2 Br on its Al atom and 2 F fewer is metastable by about 0.3 eV. Its own record lists a doubt.", "r²SCAN+rVV10": 0.68, "HSE06-D3(BJ)": 0.54, "rev-vdW-DF2": 0.6, "RPBE": 0.4, "ωB97M-V": 0.63}], "agreement": {"margin": 0.03, "all methods but RPBE": {"on_each_member's_sign": {"agree": 3, "disagree": 0}, "on_each_pair's_order": {"agree": 2, "disagree": 1}}, "all methods": {"on_each_member's_sign": {"agree": 3, "disagree": 0}, "on_each_pair's_order": {"agree": 1, "disagree": 2}}, "HSE06-D3(BJ) against r²SCAN+rVV10": {"on_each_member's_sign": {"agree": 3, "disagree": 0}, "on_each_pair's_order": {"agree": 3, "disagree": 0}, "mean_difference": -0.08, "mean_absolute_difference_as_percent_of_the_mean_size": 11.2, "mean_absolute_difference_in_changes_between_members_as_percent_of_their_mean_size": 39.5}, "rev-vdW-DF2 against r²SCAN+rVV10": {"on_each_member's_sign": {"agree": 3, "disagree": 0}, "on_each_pair's_order": {"agree": 2, "disagree": 1}, "mean_difference": -0.0967, "mean_absolute_difference_as_percent_of_the_mean_size": 13.1, "mean_absolute_difference_in_changes_between_members_as_percent_of_their_mean_size": 62.8}, "ωB97M-V against r²SCAN+rVV10": {"on_each_member's_sign": {"agree": 3, "disagree": 0}, "on_each_pair's_order": {"agree": 3, "disagree": 0}, "mean_difference": -0.0667, "mean_absolute_difference_as_percent_of_the_mean_size": 7.5, "mean_absolute_difference_in_changes_between_members_as_percent_of_their_mean_size": 9.3}, "RPBE against r²SCAN+rVV10": {"on_each_member's_sign": {"agree": 3, "disagree": 0}, "on_each_pair's_order": {"agree": 1, "disagree": 2}, "mean_difference": -0.263, "mean_absolute_difference_as_percent_of_the_mean_size": 49.6, "mean_absolute_difference_in_changes_between_members_as_percent_of_their_mean_size": 244.2}}}, {"quantity": "the energy of the whole removal from this site by that reagent, in eV", "methods_and_checks": ["A model of a step in thermal atomic layer etching. Materials and reagents are varied systematically, so this pair needn't be a known or workable etch. Each value is the energy of its equation's right side less the left, so a large positive one is a very unfavourable step. What isn't in square brackets is a gas. Each gas is the one written molecule, though some would condense or form dimers, as those of Al and Ga do strongly. Plane-wave PAW DFT, with no zero-point terms. Learned potentials proposed the structures, r²SCAN+rVV10 converged them, and any other method is a single point on those. RPBE has no dispersion term, so can put a state that dispersion binds, as it does a large adsorbed molecule, far too high. This sort missed our check against the temperatures at which chlorosilanes and TiCl₄ begin to etch fluoride powders, which tests only an order. Over 17 cases, the energy of an atom's whole removal from one flat face in r²SCAN+rVV10 put 28 of 38 like pairs (74%) in the measured order, where the mark was 75% and chance gives 50%. Those cases rest on seven slabs, and no other ligand or sort of surface was tested. With two or more ligands on the atom, one search alone can miss a far lower form. "], "members": [{"member": "1", "note": "[surface] + SiBr₄ → [vacancy] + AlF₂Br + SiFBr₃. Its own record lists a doubt.", "r²SCAN+rVV10": 4.52, "HSE06-D3(BJ)": 4.34, "rev-vdW-DF2": 3.77, "RPBE": 2.18, "ωB97M-V": 4.35}, {"member": "2", "note": "[surface] + 2 SiBr₄ → [vacancy] + AlFBr₂ + 2 SiFBr₃. Its own record lists a doubt.", "r²SCAN+rVV10": 4.2, "HSE06-D3(BJ)": 4.07, "rev-vdW-DF2": 3.54, "RPBE": 1.92, "ωB97M-V": 4.03}, {"member": "3", "note": "[surface] + 3 SiBr₄ → [vacancy] + AlBr₃ + 3 SiFBr₃. Its own record lists a doubt.", "r²SCAN+rVV10": 3.88, "HSE06-D3(BJ)": 3.78, "rev-vdW-DF2": 3.3, "RPBE": 1.67, "ωB97M-V": 3.72}], "agreement": {"margin": 0.03, "all methods but RPBE": {"on_each_member's_sign": {"agree": 3, "disagree": 0}, "on_each_pair's_order": {"agree": 3, "disagree": 0}}, "all methods": {"on_each_member's_sign": {"agree": 3, "disagree": 0}, "on_each_pair's_order": {"agree": 3, "disagree": 0}}, "HSE06-D3(BJ) against r²SCAN+rVV10": {"on_each_member's_sign": {"agree": 3, "disagree": 0}, "on_each_pair's_order": {"agree": 3, "disagree": 0}, "mean_difference": -0.137, "mean_absolute_difference_as_percent_of_the_mean_size": 3.3, "mean_absolute_difference_in_changes_between_members_as_percent_of_their_mean_size": 12.5}, "rev-vdW-DF2 against r²SCAN+rVV10": {"on_each_member's_sign": {"agree": 3, "disagree": 0}, "on_each_pair's_order": {"agree": 3, "disagree": 0}, "mean_difference": -0.663, "mean_absolute_difference_as_percent_of_the_mean_size": 15.8, "mean_absolute_difference_in_changes_between_members_as_percent_of_their_mean_size": 26.6}, "ωB97M-V against r²SCAN+rVV10": {"on_each_member's_sign": {"agree": 3, "disagree": 0}, "on_each_pair's_order": {"agree": 3, "disagree": 0}, "mean_difference": -0.167, "mean_absolute_difference_as_percent_of_the_mean_size": 4.0, "mean_absolute_difference_in_changes_between_members_as_percent_of_their_mean_size": 1.6}, "RPBE against r²SCAN+rVV10": {"on_each_member's_sign": {"agree": 3, "disagree": 0}, "on_each_pair's_order": {"agree": 3, "disagree": 0}, "mean_difference": -2.28, "mean_absolute_difference_as_percent_of_the_mean_size": 54.2, "mean_absolute_difference_in_changes_between_members_as_percent_of_their_mean_size": 20.3}}}]}